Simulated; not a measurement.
{"formula": "AcZrAsO2", "space_group": "Cmcm", "property": "electric field gradients and quadrupole couplings", "method": {"name": "r²SCAN", "program": "dft", "known_error": "These runs use's own PAW data, which differ from the ground state's."}, "notes": ["The gradients are for atoms at rest. Vzz is the tensor's principal value of largest size. A coupling is the size of eQVzz/h, for the isotope's tabulated quadrupole moment Q (Stone, IAEA, INDC(NDS)-0833, 2021).", "We haven't compared a gradient at Ac with measurement, so the known error doesn't cover it.", "The values leave out spin–orbit coupling.", "The remaining notes are on the crystal's structure and ground state.", "The ground state's two gaps alone don't show whether spin–orbit coupling has inverted the bands."], "caution": "Some of these results are doubtful; see the notes after them.", "values": {"sites": {"Ac": {"Vzz_1e21_V_per_m2": 31.0, "asymmetry": 0.72}, "Zr": {"Vzz_1e21_V_per_m2": -26.7, "asymmetry": 0.01, "isotope": "91Zr", "quadrupole_coupling_size_MHz": 114, "highest_NQR_line_MHz": 34.1}, "As": {"Vzz_1e21_V_per_m2": -10.4, "asymmetry": 0.02, "Vzz_axis": "along b", "isotope": "75As", "quadrupole_coupling_size_MHz": 78.4, "highest_NQR_line_MHz": 39.2}, "O": {"Vzz_1e21_V_per_m2": -1.88, "asymmetry": 0.27, "isotope": "17O", "quadrupole_coupling_size_MHz": 1.17, "highest_NQR_line_MHz": 0.345}}}, "structure": {"cell": {"a": 3.956, "b": 12.41, "c": 7.466}, "sites": [["Ac", "4c", 0, 0.272, 0.25], ["Zr", "4a", 0, 0, 0], ["As", "4c", 0, 0.5407, 0.25], ["O", "8f", 0, 0.1613, 0.552]], "relaxed_in": "r²SCAN", "starting_structure": "a calculated one from the Alexandria database"}, "ground_state": {"method": "r²SCAN", "program": "dft", "energy_above_hull_meV_per_atom": 28, "magnetic_order": "none"}, "notes_on_the_results": {"notes": ["By Löwdin's projections in the DFT code, As's p orbital along the axis of Vzz holds 1.41 electrons, and the two across it 1.25 each on average. These counts move charge from anions to cations, so they compare only between sites with like neighbours, and to about 0.03 electron. In our tests an imbalance of under 0.2 electron followed the gradient poorly.", "At Ac, Zr and O, a coarser mesh of k-points may change the gradient by up to a quarter, or by 0.04 × 10²¹ V/m² where it is small.", "The remaining notes are on the crystal's structure and ground state.", "The ground state's bands, in r²SCAN, touch or overlap only slightly, and that functional can close a real gap."]}, "run_times": {"this_property": ["r²SCAN single point with electric field gradients (10 atoms, 2,400 k-points): 1.8 min on 4 vCPUs (Intel Xeon).", "r²SCAN single point with electric field gradients on a coarser k-mesh as a check (10 atoms, 1,120 k-points): 69 s on 4 vCPUs (Intel Xeon).", "r²SCAN single point (10 atoms, 240 k-points): 64 s on 4 vCPUs (Intel Xeon).", "Together these used 16 vCPU-minutes."]}}